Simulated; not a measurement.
{"formula": "Sb2AsP", "space_group": "Cm", "property": "electric field gradients and quadrupole couplings", "method": {"name": "r²SCAN+rVV10", "program": "dft", "known_error": "In our tests on 74 crystals, 83 quadrupole couplings of various elements lay typically 10% from the measured ones, and within 25% four times in five, though small ones can be far off."}, "notes": ["The gradients are for atoms at rest. Vzz is the tensor's principal value of largest size. A coupling is the size of eQVzz/h, for the isotope's tabulated quadrupole moment Q (Stone, IAEA, INDC(NDS)-0833, 2021). A site's number counts its element's sites in the structure's order.", "Spin–orbit coupling is left out, which can move the gradients at and beside Sb. In our tests it moved some heavy elements' by next to nothing, and Bi's in Bi₂Se₃ by over half."], "caution": "The crystal's structure or ground state is in some doubt; see the notes after the results.", "values": {"sites": {"Sb1": {"Vzz_1e21_V_per_m2": -18.9, "asymmetry": 0.14, "isotope": "121Sb", "quadrupole_coupling_size_MHz": 248, "highest_NQR_line_MHz": 74.0}, "Sb2": {"Vzz_1e21_V_per_m2": -21.3, "asymmetry": 0.03, "isotope": "121Sb", "quadrupole_coupling_size_MHz": 279, "highest_NQR_line_MHz": 83.8}, "As": {"Vzz_1e21_V_per_m2": -8.66, "asymmetry": 0.21, "Vzz_axis": "at 67° to its shortest bond (to Sb)", "isotope": "75As", "quadrupole_coupling_size_MHz": 65.2, "highest_NQR_line_MHz": 32.8}, "P": {"Vzz_1e21_V_per_m2": -5.22, "asymmetry": 0.04}}}, "structure": {"cell": {"a": 11.614, "b": 3.912, "c": 4.641, "beta": 90.37}, "sites": [["Sb", "2a", 0, 0, 0], ["Sb", "2a", 0.2665, 0, 0.4757], ["As", "2a", 0.4903, 0, 0.6112], ["P", "2a", 0.7849, 0, 0.1112]], "relaxed_in": "r²SCAN+rVV10", "starting_structure": "a calculated one from the Alexandria database"}, "ground_state": {"method": "r²SCAN+rVV10", "program": "dft", "energy_above_hull_meV_per_atom": 57, "magnetic_order": "none"}, "notes_on_the_results": {"notes": ["By Löwdin's projections, As's p orbital along the axis of Vzz holds 1.29 electrons, and the two across it 1.09 each on average. These counts move charge from anions to cations, so they compare only between sites with like neighbours, and to about 0.03 electron. In our tests an imbalance of under 0.2 electron followed the gradient poorly.", "The remaining notes are on the crystal's structure and ground state.", "In r²SCAN+rVV10, a gap as narrow as this crystal's is often half the real one, or less."]}, "run_times": {"this_property": ["r²SCAN+rVV10 single point with electric field gradients (4 atoms, 384 k-points): 18 s on 4 vCPUs (Intel Xeon).", "r²SCAN+rVV10 single point (4 atoms, 384 k-points): 23 s on 4 vCPUs (Intel Xeon).", "Together these used 2.7 vCPU-minutes."]}}